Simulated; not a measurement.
{"fragment": "SiH3CH3", "formula": "SiCH6", "covered_by": "CH3*, 6 in the cell, or 4.8 a nm²", "face": "tetragonal WSi₂(112)", "about": "Part of a network of reactions for the thermal atomic layer deposition of WSi2 on itself. The slab was cut from the crystal at rev-vdW-DF2's lattice (a = 3.226, c = 7.858 Å), and is 8.4 Å thick, with its lowest 57% of atoms held and Si outermost. In rev-vdW-DF2 it had the lowest surface energy of 19 endings of 9 low-index faces that aren't polar, each in its smallest cell, at chemical potentials midway between those of the film's equilibria with its two neighbouring solids. In rev-vdW-DF2's tests of this slab with Cl, CO and an adatom, a finer k-mesh than the energies' moved an energy of adsorption by up to 0.005 eV (0.3%), a wider cell (where the site was the same) by 0.04 eV (2.4%), and more held layers by 0.09 eV (5.5%), where the percentages are of those energies' mean size. Its outer atoms shift off their symmetric places, in patterns that lie within 0.02 eV a cell of one another. The film is taken to be this form of the crystal, though it may grow in another, or be amorphous.", "method": "Plane-wave PAW DFT in our DFT code. rev-vdW-DF2 made the structures and vibrations, from starts that learned potentials proposed, and r²SCAN+rVV10, optB88-vdW and RPBE are single points on those structures. optB88-vdW is close kin to rev-vdW-DF2, so their agreement shows little. RPBE has no dispersion, so it binds large fragments too weakly, to the slab and to each other. A star marks what is adsorbed. Energies are electronic, with no zero-point energy unless they say so. PET-MAD ran with D3 dispersion. The slab is W24Si60, with its lowest 48 atoms held, in a cell of 1.24 nm² by 27.5 Å, with a dipole correction. Its k-mesh is 2×2 shifted for structures and 3×3 for energies, which are extrapolated from a Gaussian smearing of 0.2 eV. Each energy had a search for lower electronic states. rev-vdW-DF2's also tested for a magnet, and the other methods have spin only where it found one. In a bond or a structure the slab's atoms are marked (s) and the layer's (l), and z is from the slab's highest atom under the layer alone. Atoms count as bonded within 1.22 times the sum of their covalent radii plus 0.1 Å, and hollows of different stacking aren't told apart. Wavenumbers are with the slab held still, so by the reduced mass the stretch of a bond to one of its atoms is too low, by up to about half where that atom is much the lighter. The layer is held still too, so the stretch of a heavy atom's bond to one of its light atoms can be several times too low. The layer's copies are spectators, and whatever the equation names is added to them. Every structure has that same count, which stay whole on the slab but are arranged anew, and its energy is taken against the layer alone, as its own search arranged it, which needn't be the lowest way. What is added can squeeze the spectators into the rest of a small cell, which can cost more than on a wide face at this coverage. Only a metal atom that is added, bare or in a complex, may bond to spectators, and not if one of its ligands is their like. Any other bond to one counts as another species, and so as another step. Whether such a layer would form, or last at a process's temperature, isn't tested here.", "the_layer_alone_in_rev-vdW-DF2": {"copies_by_their_bonds": {"C to 1 Si": 6}}, "known_errors": ["Against 9 binding energies of H, O and small molecules on Ru, Rh and Ir, derived from measurements, the mean absolute error was 0.33 eV (29% of the mean size) in rev-vdW-DF2, 0.49 (43%) in r²SCAN+rVV10, 0.33 (29%) in optB88-vdW and 0.29 (25%) in RPBE. In rev-vdW-DF2, all of them were too strong. RPBE's error is mostly that of NH₃ and two alkanes, which it binds too weakly or not at all. In rev-vdW-DF2, 7 differences between them of over 0.2 eV (0.61 on average) were 25% off, and 100% had the right sign. So rev-vdW-DF2 missed our pass mark (0.2 eV and 25%, with differences under 50% off and 85% right in sign). Trends between faces are barely tested. No measured case had a halogen, a precursor or a large ligand, or was on Mo or a compound.", "That check is of clean faces. Among spectators only two values were checked, water's binding among O on Ru and CO's barrier to burning among O on Rh (with 0.44 of a layer, against the measured 0.5), and the mean absolute error was 0.18 eV (20% of the mean size) in rev-vdW-DF2, 0.33 (37%) in r²SCAN+rVV10, 0.18 (21%) in optB88-vdW and 0.27 (30%) in RPBE. These are too few for a pass.", "A lower arrangement may exist. A fragment that is no step's reactant has seldom had such a start.", "Of 161 random states and tops on covered faces, a search twice as long from another seed found one lower by over 0.1 eV for 29 (18%), by 1.12 eV at most, and only a higher one for 25. It found one for 1 of the 2 that had none.", "In 14 random cases with no spin in the narrower cells, VASP's r²SCAN+rVV10 gave the saddles' heights over their two ends within 0.008 eV of this program's on average (1.0% of their mean size), and 0.04 eV at worst."], "search": "The learned potential PET-MAD relaxed 56 starts, and then 32 changes to the lowest. The starts brought the free molecule down onto the layer or into a hole in it, or took its poses from the clean face, so a lower form may lie behind a barrier. Another learned potential relaxed the lowest again. DFT relaxed 5 of the proposed structures.", "reaction": "SiH3CH3(g) → SiH3CH3*", "its_energy_eV": {"covered": {"rev-vdW-DF2": -0.22, "r²SCAN+rVV10": -0.23, "optB88-vdW": -0.31, "RPBE": 0.17, "range": "0.48 eV, 206% of their mean size (0.09 eV without RPBE)", "signs": "differ, but only by RPBE's"}, "clean": {"rev-vdW-DF2": -0.31, "r²SCAN+rVV10": -0.32, "optB88-vdW": -0.38, "RPBE": 0.15}}, "rise_from_the_clean_face_eV": {"rev-vdW-DF2": 0.09, "r²SCAN+rVV10": 0.08, "optB88-vdW": 0.07, "RPBE": 0.02, "range": "0.07 eV, of values near zero (0.02 eV without RPBE)", "signs": "too near zero to tell"}, "in_rev-vdW-DF2": {"bonded": "it lies clear of the slab", "bonded_on_the_clean_face": "no bond to the slab", "bonds_to_the_slab_Å": "none, and the nearest contact is 3.53 Å", "own_bonds_Å": {"C1–H2": 1.1, "C1–H3": 1.1, "C1–H4": 1.1, "C1–Si5": 1.88, "Si5–H6": 1.5, "Si5–H7": 1.49, "Si5–H8": 1.49}, "bader_charge_e": 0.0, "bader_charges_e": {"C1": -0.71, "H2": 0.01, "H3": 0.01, "H4": 0.02, "Si5": 2.66, "H6": -0.66, "H7": -0.67, "H8": -0.66}, "work_function_eV": {"the_layer_alone": 4.12, "with_it": 4.03}, "wavenumbers_cm-1": "27 48 49 71 92 133 232 513 526 684 858 860 913 932 934 1246 1411 1414 2141 2151 2154 2949 3025 3029", "to_the_nearest_spectators_Å": ["Si5–H(l) 3.25", "Si5–H(l) 3.26", "Si5–H(l) 3.33"], "structure_Å": "C1 0.00 0.00 5.11; H2 0.97 -0.32 4.70; H3 0.12 0.15 6.19; H4 -0.72 -0.82 4.95; Si5 -0.58 1.58 4.28; H6 -0.75 1.39 2.81; H7 -1.90 2.02 4.84; H8 0.41 2.68 4.49; H(l) -1.74 3.90 2.32; H(l) 1.73 0.43 2.31; H(l) -1.21 -1.00 2.27"}, "run_times": ["a search for a fragment's layers with the learned potential PET-MAD (156 atoms): 7,983 s on 16 vCPUs (AMD EPYC).", "anneals by molecular dynamics, and relaxations with a learned potential, and not DFT (108 atoms): 103 s on one shared H100.", "relaxations with a learned potential, and not DFT, 2 runs (108 to 116 atoms): 1 to 2 s each on one shared H100.", "rev-vdW-DF2 relaxation of a slab in our DFT code, 6 runs (108 to 116 atoms): 119 to 244 s each on 16 vCPUs (AMD EPYC, Intel Xeon).", "rev-vdW-DF2 single point on a slab in our DFT code, with a search for lower electronic states, 4 runs (108 to 116 atoms): 53 to 310 s each on 16 vCPUs (AMD EPYC, Intel Xeon).", "a search for a fragment's poses with the learned potential PET-MAD (92 atoms): 195 s on 16 vCPUs (AMD EPYC).", "a search for a fragment's poses among spectators with the learned potential PET-MAD (116 atoms): 466 s on 16 vCPUs (AMD EPYC).", "r²SCAN+rVV10 single point on a slab in our DFT code, with a search for lower electronic states, 2 runs (108 to 116 atoms): 257 to 468 s each on 16 vCPUs (Intel Xeon).", "optB88-vdW single point on a slab in our DFT code, with a search for lower electronic states, 2 runs (108 to 116 atoms): 39 to 52 s each on 16 vCPUs (AMD EPYC, Intel Xeon).", "RPBE single point on a slab in our DFT code, with a search for lower electronic states, 2 runs (108 to 116 atoms): 44 to 93 s each on 16 vCPUs (Intel Xeon).", "rev-vdW-DF2 force constants of an adsorbate by finite differences in our DFT code, 2 runs (116 atoms): 372 to 472 s each on 16 vCPUs (AMD EPYC, Intel Xeon)."]}